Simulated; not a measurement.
{"material": "amorphous SiO₂/largely crystalline HfO₂ with an oxide layer of 50% Po and 50% Ta", "family": "dipole layers between amorphous silica and largely crystalline hafnia", "design": {"dopant": "Po", "codopant": "Ta", "share": 50}, "added_cations_1e14_per_cm2": {"Po": 3.63, "Ta": 3.63}, "method": "Learned potentials made this structure. NEP89 quenched the two films, and PET-MAD relaxed them, and then, with every mass set to 25 u, melted the middle of the stack at 5000 K, held it at 3200 K for 4.5 ps, cooled it to 1400 K in 9 ps and then to 100 K, and relaxed it. r²SCAN at 500 eV (PAW, Γ point, dipole correction) then relaxed it for up to 12 steps, towards 0.12 eV/Å. Atoms tagged 0 stayed where the potentials put them, and those tagged 2 moved as one body. The undoped stacks' and crystalline oxides' values were calculated beforehand in the DFT code, with the same PAW files. A threshold shift is the vacuum step of a blank, which is the same stack with a layer of HfO₂, less this stack's.", "check_against_measurements": "This method missed its check: for six elements, differences between mean shifts were 0.32 V off, where 0.25 was allowed and predicting no change gives 0.44. That supports a large change's direction, and not its size. The other quantities are unchecked. No measured shift was compared for Po.", "limits": "There is no silicon channel, gate metal or fixed charge, and the layer was put at the interface by hand. The potentials have no explicit long-range electrostatics. PET-MAD's energies favour large dipoles more than r²SCAN's do, so it probably exaggerates differences between layers. The slab's free faces can set its gap. The melt's height is fixed by an assumed volume for each oxide, which the added thickness mostly repeats.", "note": "This is one small glass. Its step scatters from glass to glass by 0.6 to 1.2 V, depending on the layer, so only the mean of many is a prediction. A state's shares are as the DFT code divides it among the atoms, and another division would give other shares.", "zero_of_the_shifts": "The blank only adds HfO₂ to HfO₂, which should shift nothing, yet its vacuum step lies 0.26 ± 0.05 V from that of the stack with no layer, for an unknown cause. So the zero of these shifts is unsure by about that much, and those from the blank were mostly more negative than the measured ones.", "threshold_shift_of_all_cells_V": {"mean": -0.796, "standard_error": 0.076, "cells": 125, "mean_from_the_stack_with_no_layer": -0.512}, "r2SCAN": {"vacuum_step_hafnia_less_silica_eV": -1.262, "slab_gap_eV": 3.585, "highest_filled_state_shares": {"O": 0.96, "Si": 0.0, "Hf": 0.03, "Ta": 0.01, "Po": 0.01}, "lowest_empty_state_shares": {"O": 0.46, "Si": 0.02, "Hf": 0.04, "Ta": 0.05, "Po": 0.44}, "threshold_shift_V": 0.378, "largest_force_left_eV_per_angstrom": 0.341, "dopants": {"Po": {"effective_coordination_number": 3.86, "oxygen_bond_angstrom": 2.089, "share_of_its_oxygens_on_Si": 0.44, "share_of_its_oxygens_on_Hf": 0.25}, "Ta": {"effective_coordination_number": 4.93, "oxygen_bond_angstrom": 1.934, "share_of_its_oxygens_on_Si": 0.27, "share_of_its_oxygens_on_Hf": 0.59}}, "Si_O_Si_bridges": 41, "oxygens_on_one_Si": 14, "O_O_bonds": 0}, "structure_from_the_learned_potentials": {"cell_angstrom": [10.5, 10.5, 30.0], "elements": "O Si O O O O Si O O O Si O O Si O O Si Si Si O O Si O O O Si Si O Si O O O Si O O Si Si O O Si O Si O Si O O O O Si Si O O Si O O Si O O Si O O O O O O O Si O O O Si O O O Hf O O O O O Hf O O Hf O O Hf O O O Hf O O O Hf O O O Hf O Hf O O O O O O O O O O O Hf O O Hf Hf Hf O O Hf O O Hf Hf Hf Hf Hf Hf Hf O O O Hf Hf Hf O O O O O O Hf O O O O O O O O O O Ta O O Ta Po Ta Po O Ta O O Po Po O O O O", "tags": "01001000101100110111010010110011010010011000100000010010000101110110111111221222111211221221211221211122211212222211212222212122211111112111121211111111111111111111111111", "positions_angstrom": [[7.891, 5.193, 6.597], [8.493, 1.933, 11.494], [6.822, 0.282, 8.327], [1.609, 0.13, 8.277], [2.193, 1.488, 10.433], [0.536, 1.276, 6.156], [8.693, 3.921, 7.261], [8.406, 7.182, 8.298], [1.928, 3.208, 15.589], [0.491, 7.145, 8.191], [8.803, 4.671, 10.388], [7.914, 1.77, 10.026], [2.058, 3.404, 5.647], [9.74, 7.282, 9.237], [9.673, 6.08, 10.372], [5.239, 6.398, 9.919], [4.563, 2.6, 8.536], [2.848, 4.457, 15.144], [3.321, 5.015, 12.165], [7.262, 4.919, 10.818], [5.439, 8.671, 8.03], [10.193, 10.148, 10.732], [3.94, 5.146, 5.508], [1.858, 6.798, 5.918], [3.024, 8.13, 9.686], [4.308, 0.776, 6.207], [6.048, 5.871, 11.252], [8.303, 8.947, 18.535], [6.03, 9.64, 9.181], [7.02, 7.79, 6.124], [4.633, 8.337, 12.044], [4.29, 1.438, 12.279], [7.302, 1.797, 8.593], [9.697, 8.792, 9.915], [4.41, 7.724, 5.762], [0.564, 7.515, 6.594], [6.247, 8.589, 11.885], [9.622, 7.086, 5.966], [4.414, 2.258, 5.458], [3.35, 2.31, 11.243], [9.251, 0.501, 11.807], [1.221, 1.483, 9.08], [6.127, 2.892, 8.633], [3.434, 6.524, 6.244], [4.956, 5.105, 12.198], [3.928, 3.719, 7.581], [5.436, 10.142, 5.85], [4.317, 1.161, 7.799], [8.194, 6.815, 6.718], [3.628, 3.622, 5.992], [8.135, 2.38, 7.309], [2.814, 5.307, 13.715], [0.884, 2.815, 6.576], [3.536, 6.479, 7.854], [10.325, 0.961, 9.672], [1.424, 10.497, 6.656], [8.848, 4.271, 8.822], [2.868, 0.084, 5.919], [5.616, 8.594, 6.413], [9.282, 3.41, 11.357], [0.703, 9.109, 6.337], [6.766, 7.065, 12.128], [2.715, 3.512, 12.064], [4.786, 10.348, 9.994], [10.112, 3.799, 6.488], [4.166, 2.942, 10.038], [3.668, 6.638, 9.513], [1.507, 2.741, 8.092], [2.895, 5.793, 10.762], [4.231, 8.303, 16.283], [3.63, 9.632, 15.546], [4.407, 3.931, 15.192], [3.09, 8.83, 20.676], [6.488, 1.035, 20.914], [10.086, 0.71, 23.012], [8.338, 10.094, 22.725], [4.749, 6.258, 18.932], [6.586, 9.772, 24.537], [8.337, 7.371, 22.533], [8.334, 2.121, 22.526], [8.302, 7.634, 20.423], [10.07, 3.463, 20.659], [4.696, 9.135, 18.908], [4.835, 8.625, 24.114], [10.237, 0.962, 20.703], [6.512, 3.579, 20.517], [1.335, 8.627, 24.118], [1.335, 4.848, 22.728], [1.647, 6.663, 18.748], [4.835, 10.095, 22.723], [8.335, 3.372, 24.112], [1.32, 4.005, 18.918], [8.336, 4.846, 22.726], [6.66, 7.143, 17.4], [8.286, 2.438, 20.404], [3.087, 2.08, 24.482], [3.09, 7.331, 24.49], [3.059, 6.272, 20.904], [6.586, 5.96, 23.017], [3.112, 0.923, 20.866], [9.914, 10.326, 19.017], [0.878, 8.547, 16.618], [4.833, 4.847, 22.726], [6.582, 7.332, 24.485], [6.585, 2.08, 24.48], [8.323, 3.779, 18.856], [10.17, 5.592, 17.238], [4.832, 7.372, 22.53], [6.549, 10.274, 17.062], [4.833, 2.121, 22.526], [10.082, 2.078, 24.485], [1.335, 10.096, 22.725], [3.085, 0.71, 23.011], [1.332, 7.374, 22.536], [6.83, 8.915, 10.382], [6.59, 5.066, 19.036], [8.337, 8.624, 24.116], [4.82, 7.64, 20.405], [3.084, 9.773, 24.538], [1.332, 2.123, 22.528], [4.834, 3.372, 24.112], [10.087, 9.771, 24.541], [10.083, 7.329, 24.494], [9.96, 4.957, 19.175], [10.085, 5.962, 23.02], [1.363, 2.462, 20.357], [1.334, 3.374, 24.114], [6.587, 0.709, 23.01], [3.084, 5.962, 23.018], [1.5, 1.496, 16.616], [10.193, 6.233, 20.821], [8.3, 6.233, 19.065], [6.514, 6.26, 20.866], [6.47, 10.312, 19.186], [4.806, 2.452, 20.417], [3.057, 5.061, 19.269], [6.585, 4.52, 24.54], [6.602, 8.787, 20.551], [4.646, 3.772, 18.737], [0.808, 0.55, 15.068], [0.978, 9.65, 11.55], [10.085, 4.519, 24.542], [1.325, 7.785, 20.402], [3.083, 4.52, 24.542], [3.078, 3.57, 20.743], [6.383, 2.065, 14.891], [10.386, 1.126, 17.63], [4.681, 0.042, 14.687], [8.166, 0.97, 19.062], [2.566, 9.093, 14.442], [2.193, 1.516, 18.687], [2.719, 5.581, 16.362], [6.607, 9.854, 12.849], [7.573, 8.828, 16.621], [6.74, 8.002, 15.029], [6.454, 4.516, 16.925], [1.035, 6.628, 16.583], [3.2, 9.526, 11.13], [3.153, 10.313, 19.213], [5.423, 6.699, 15.861], [7.216, 1.968, 12.491], [5.82, 0.999, 13.428], [9.997, 8.746, 20.489], [4.856, 1.089, 18.92], [5.425, 2.817, 16.58], [0.46, 9.101, 14.627], [9.051, 9.39, 15.75], [0.56, 6.7, 14.837], [3.05, 0.054, 16.805], [1.399, 9.52, 19.046]]}, "structure_after_r2SCAN": {"cell_angstrom": [10.5, 10.5, 30.0], "elements": "O Si O O O O Si O O O Si O O Si O O Si Si Si O O Si O O O Si Si O Si O O O Si O O Si Si O O Si O Si O Si O O O O Si Si O O Si O O Si O O Si O O O O O O O Si O O O Si O O O Hf O O O O O Hf O O Hf O O Hf O O O Hf O O O Hf O O O Hf O Hf O O O O O O O O O O O Hf O O Hf Hf Hf O O Hf O O Hf Hf Hf Hf Hf Hf Hf O O O Hf Hf Hf O O O O O O Hf O O O O O O O O O O Ta O O Ta Po Ta Po O Ta O O Po Po O O O O", "tags": "01001000101100110111010010110011010010011000100000010010000101110110111111221222111211221221211221211122211212222211212222212122211111112111121211111111111111111111111111", "positions_angstrom": [[7.891, 5.193, 6.597], [8.571, 1.991, 11.456], [6.822, 0.282, 8.327], [1.609, 0.13, 8.277], [2.108, 1.57, 10.462], [0.536, 1.276, 6.156], [8.693, 3.921, 7.261], [8.406, 7.182, 8.298], [1.275, 3.907, 15.127], [0.491, 7.145, 8.191], [8.831, 4.702, 10.375], [7.931, 1.779, 10.018], [2.058, 3.404, 5.647], [9.74, 7.282, 9.237], [9.702, 6.102, 10.372], [5.276, 6.475, 9.902], [4.563, 2.6, 8.536], [2.528, 4.883, 14.94], [3.33, 5.153, 12.065], [7.3, 4.974, 10.821], [5.439, 8.671, 8.03], [10.171, 10.168, 10.638], [3.94, 5.146, 5.508], [1.858, 6.798, 5.918], [3.078, 8.19, 9.704], [4.308, 0.776, 6.207], [6.086, 5.942, 11.229], [8.136, 9.647, 17.909], [6.03, 9.64, 9.181], [7.02, 7.79, 6.124], [4.63, 8.422, 12.107], [4.256, 1.55, 12.118], [7.302, 1.797, 8.593], [9.664, 8.801, 9.885], [4.41, 7.724, 5.762], [0.564, 7.515, 6.594], [6.253, 8.676, 11.904], [9.622, 7.086, 5.966], [4.414, 2.258, 5.458], [3.258, 2.444, 11.203], [9.299, 0.53, 11.772], [1.221, 1.483, 9.08], [6.127, 2.892, 8.633], [3.434, 6.524, 6.244], [4.965, 5.155, 12.128], [3.928, 3.719, 7.581], [5.436, 10.142, 5.85], [4.317, 1.161, 7.799], [8.194, 6.815, 6.718], [3.628, 3.622, 5.992], [8.135, 2.38, 7.309], [2.804, 5.675, 13.518], [0.884, 2.815, 6.576], [3.536, 6.479, 7.854], [10.291, 0.965, 9.593], [1.424, 10.497, 6.656], [8.848, 4.271, 8.822], [2.868, 0.084, 5.919], [5.616, 8.594, 6.413], [9.374, 3.441, 11.294], [0.703, 9.109, 6.337], [6.759, 7.136, 12.137], [2.696, 3.651, 12.07], [4.81, 10.385, 9.995], [10.112, 3.799, 6.488], [4.078, 3.028, 9.985], [3.709, 6.705, 9.471], [1.507, 2.741, 8.092], [2.903, 5.828, 10.638], [3.646, 8.705, 15.864], [3.347, 10.116, 15.106], [3.858, 3.948, 15.162], [2.824, 9.625, 20.036], [6.199, 1.834, 20.233], [9.818, 1.528, 22.343], [8.071, 10.912, 22.056], [4.467, 6.97, 18.266], [6.319, 10.59, 23.868], [8.069, 8.189, 21.864], [8.066, 2.939, 21.857], [8.068, 8.429, 19.786], [9.778, 4.266, 20.004], [4.423, 9.887, 18.262], [4.568, 9.443, 23.445], [9.966, 1.775, 20.037], [6.233, 4.374, 19.818], [1.067, 9.444, 23.449], [1.067, 5.666, 22.059], [1.342, 7.397, 18.128], [4.567, 10.913, 22.054], [8.067, 4.19, 23.443], [1.027, 4.739, 18.262], [8.068, 5.664, 22.057], [6.338, 7.849, 16.965], [8.008, 3.229, 19.733], [2.819, 2.897, 23.812], [2.822, 8.149, 23.821], [2.796, 7.067, 20.213], [6.318, 6.778, 22.348], [2.85, 1.722, 20.19], [9.646, 11.068, 18.409], [0.587, 9.22, 15.971], [4.566, 5.665, 22.058], [6.314, 8.15, 23.816], [6.317, 2.898, 23.811], [8.066, 4.551, 18.16], [9.898, 6.392, 16.552], [4.564, 8.19, 21.861], [6.374, 10.912, 16.446], [4.566, 2.939, 21.857], [9.814, 2.896, 23.816], [1.067, 10.914, 22.056], [2.817, 1.528, 22.342], [1.064, 8.192, 21.866], [6.814, 8.885, 10.359], [6.401, 5.917, 18.386], [8.069, 9.442, 23.447], [4.537, 8.394, 19.733], [2.816, 10.59, 23.869], [1.064, 2.941, 21.859], [4.566, 4.19, 23.443], [9.819, 10.589, 23.872], [9.815, 8.147, 23.825], [9.724, 5.734, 18.507], [9.817, 6.78, 22.351], [1.08, 3.251, 19.706], [1.066, 4.192, 23.445], [6.32, 1.527, 22.341], [2.816, 6.78, 22.35], [1.159, 2.081, 15.951], [9.948, 7.028, 20.164], [8.1, 7.01, 18.434], [6.255, 7.071, 20.184], [6.195, 11.061, 18.544], [4.526, 3.23, 19.762], [2.774, 5.799, 18.545], [6.317, 5.338, 23.87], [6.351, 9.57, 19.89], [4.334, 4.442, 18.026], [0.613, 1.172, 14.306], [0.958, 9.695, 11.465], [9.817, 5.337, 23.873], [1.059, 8.549, 19.769], [2.816, 5.338, 23.872], [2.811, 4.356, 20.057], [6.01, 2.62, 14.481], [10.021, 1.652, 16.832], [4.656, 0.272, 14.424], [7.894, 1.721, 18.417], [2.396, 9.767, 13.831], [1.81, 2.222, 18.032], [2.503, 6.048, 16.121], [6.607, 10.086, 12.621], [7.353, 9.42, 16.037], [6.392, 8.474, 14.577], [6.17, 5.315, 16.301], [0.871, 7.325, 15.995], [3.256, 9.589, 11.138], [2.854, 11.053, 18.571], [5.071, 7.259, 15.503], [7.343, 2.127, 12.467], [5.792, 1.249, 13.232], [9.739, 9.551, 19.923], [4.573, 1.84, 18.236], [5.414, 3.42, 16.305], [0.269, 9.717, 13.953], [8.715, 9.909, 14.974], [0.684, 7.285, 14.207], [2.75, 0.659, 16.248], [1.113, 10.229, 18.406]]}, "run_times": ["melt and quench of 2 cells with the learned potential PET-MAD, 64 runs (170 atoms): 2,126 to 9,686 s each on 4 vCPUs (AMD EPYC, Intel Xeon).", "r²SCAN relaxation, 126 runs (170 atoms): 477 to 2,727 s each on 16 vCPUs (AMD EPYC, Intel Xeon).", "HSE06 single point, 4 runs (170 atoms): 732 to 1,342 s each on 16 vCPUs (AMD EPYC, Intel Xeon)."]}